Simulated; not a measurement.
{"material": "amorphous Zn₀.₆Y₀.₄O₁.₂ on monolayer WS₂", "family": "amorphous insulators on monolayer channels", "design": {"channel": "WS2", "host": "Zn", "guest": "Y", "share": 0.4, "nitrogen": 0}, "what": "one cell of amorphous Zn₀.₆Y₀.₄O₁.₂", "formula": "Y22Zn33O66", "method": "Quenched from the melt with the learned potential PET-MAD, which also gave the vibrations, and relaxed with its cell in r²SCAN (our DFT code). The gap with vibrations is from one snapshot, so its difference from the gap at rest is noisy. A gap is at Γ. It passes over one filled level for every 20 anions, and up to as many empty ones that are spread over fewer than ten atoms. The optical permittivity is from r²SCAN in VASP.", "check_against_measurements": {"summary": "This method failed its check, against 20 barriers for holes by photoemission on MoS₂ and WS₂ of one or more layers. A change of insulator was 1.31 eV off (root mean square), where 0.5 was allowed and predicting no change gives 1.28. The values were 1.0 eV off, and the worst, one each of TiO₂ and ZnO, 2.5 eV. Three changes of channel on silica were 0.95 eV off, against 0.57. Six conduction edges by internal photoemission were from 0.4 eV too low to 1.4 eV too high. These figures are from before hydrogen was tethered to the anions in the melt. The channel's gap, which the barrier for electrons subtracts, is unchecked, as are the density, the permittivity and the bonds.", "properties": {}}, "caveats": ["By our own rule, a cell is partly crystallised if its cations' strongest Bragg peak is over half a perfect crystal's. Glassy ones have 0.15 to 0.4 of it, and some lie between.", "The hybrid's gaps of these glasses can miss those of real films by about 2 eV either way. Silica's is 9.9 eV against a measured 8.9 (Afanas'ev and Stesmans, 2000)."], "quench_ps": 15.0, "partly_crystallised": false, "density_g_cm3": 5.181, "optical_permittivity_zz": 3.871, "gap_ev": {"r2scan": 2.352, "hse06": 3.471, "dielectric_dependent_pbe0": 4.276, "dielectric_dependent_pbe0_with_vibrations": 3.987}, "cations": {"Y": {"anions_around": 6.364, "median_bond_angstrom": 2.306}, "Zn": {"anions_around": 3.909, "median_bond_angstrom": 1.971}}, "largest_force_left_ev_angstrom": 0.169, "structure_from_learned_potential": {"lattice_angstrom": [[11.912, 0.0, 0.0], [0.0, 11.912, 0.0], [0.0, 0.0, 11.912]], "sites_fractional": [["O", 0.2771, 0.6864, 0.2447], ["Zn", 0.7045, 0.5717, 0.7528], ["O", 0.2369, 0.0671, 0.2622], ["Zn", 0.1233, 0.7127, 0.8278], ["Zn", 0.5548, 0.8608, 0.2824], ["Zn", 0.0582, 0.4852, 0.9557], ["Y", 0.4392, 0.0711, 0.741], ["O", 0.4137, 0.6803, 0.5167], ["O", 0.0764, 0.4139, 0.3626], ["O", 0.5835, 0.0453, 0.8798], ["Zn", 0.0138, 0.7397, 0.5912], ["Y", 0.413, 0.1265, 0.2001], ["Zn", 0.2221, 0.472, 0.7795], ["Zn", 0.9098, 0.2012, 0.6762], ["O", 0.7971, 0.4477, 0.6957], ["O", 0.8346, 0.0997, 0.5441], ["Y", 0.2701, 0.875, 0.237], ["O", 0.2664, 0.278, 0.4756], ["Y", 0.1484, 0.5905, 0.4083], ["Zn", 0.0925, 0.3085, 0.4967], ["O", 0.1378, 0.4835, 0.1013], ["Y", 0.7485, 0.9998, 0.177], ["Y", 0.5811, 0.2082, 0.9826], ["Zn", 0.7362, 0.444, 0.5439], ["Y", 0.0322, 0.0782, 0.2259], ["O", 0.0072, 0.7981, 0.7455], ["Y", 0.8611, 0.2296, 0.4063], ["Zn", 0.2258, 0.368, 0.3322], ["O", 0.4748, 0.8765, 0.692], ["O", 0.4477, 0.3963, 0.6083], ["Zn", 0.5087, 0.4031, 0.7628], ["O", 0.0143, 0.6361, 0.2965], ["Y", 0.4275, 0.6256, 0.3414], ["O", 0.4658, 0.7561, 0.9129], ["O", 0.284, 0.1922, 0.7423], ["O", 0.7578, 0.2453, 0.9981], ["O", 0.8123, 0.5437, 0.2719], ["Y", 0.7325, 0.7049, 0.1946], ["O", 0.1579, 0.3947, 0.6457], ["O", 0.8663, 0.0715, 0.3163], ["O", 0.0327, 0.0799, 0.7031], ["O", 0.5916, 0.7085, 0.3299], ["Y", 0.3201, 0.8398, 0.5717], ["Zn", 0.3137, 0.8288, 0.8727], ["Zn", 0.8788, 0.2249, 0.1024], ["Zn", 0.4273, 0.4154, 0.167], ["O", 0.5922, 0.0767, 0.6279], ["Zn", 0.5622, 0.5014, 0.9998], ["O", 0.157, 0.9651, 0.5331], ["O", 0.2323, 0.7029, 0.9568], ["O", 0.75, 0.5954, 0.502], ["O", 0.3586, 0.9805, 0.8825], ["Zn", 0.9701, 0.7733, 0.2115], ["O", 0.9504, 0.8706, 0.5122], ["Zn", 0.2416, 0.6109, 0.1039], ["Y", 0.8049, 0.3604, 0.8682], ["Zn", 0.3766, 0.6153, 0.9208], ["O", 0.7639, 0.2059, 0.7549], ["O", 0.5749, 0.0806, 0.1145], ["O", 0.6504, 0.8607, 0.5189], ["O", 0.6276, 0.8507, 0.1291], ["O", 0.583, 0.6357, 0.6689], ["O", 0.1442, 0.134, 0.9875], ["Zn", 0.0842, 0.864, 0.4179], ["Y", 0.2496, 0.1002, 0.4439], ["O", 0.4916, 0.2528, 0.82], ["O", 0.627, 0.4568, 0.8581], ["O", 0.7545, 0.9099, 0.7769], ["O", 0.8261, 0.8436, 0.2765], ["O", 0.4031, 0.5388, 0.0632], ["O", 0.9012, 0.0626, 0.0979], ["Zn", 0.6271, 0.7003, 0.5043], ["O", 0.0579, 0.1551, 0.4198], ["O", 0.3693, 0.1985, 0.0298], ["O", 0.0822, 0.8887, 0.2578], ["Zn", 0.6952, 0.1951, 0.6033], ["Y", 0.9825, 0.4636, 0.672], ["O", 0.0353, 0.2647, 0.1628], ["O", 0.5575, 0.3551, 0.093], ["Y", 0.685, 0.4245, 0.214], ["O", 0.6842, 0.3057, 0.4818], ["O", 0.3745, 0.5282, 0.7819], ["O", 0.8855, 0.7197, 0.0864], ["O", 0.4484, 0.1628, 0.3799], ["Zn", 0.5202, 0.7423, 0.7655], ["Y", 0.9718, 0.4561, 0.206], ["Y", 0.4519, 0.341, 0.4308], ["O", 0.3136, 0.4904, 0.3983], ["Zn", 0.6369, 0.9102, 0.6698], ["Y", 0.1942, 0.2942, 0.081], ["Y", 0.5168, 0.9242, 0.0006], ["Y", 0.1143, 0.2, 0.8198], ["O", 0.4044, 0.8905, 0.3641], ["O", 0.6419, 0.9934, 0.3317], ["O", 0.2065, 0.3564, 0.9032], ["Zn", 0.7294, 0.0623, 0.8119], ["Y", 0.7984, 0.936, 0.434], ["O", 0.9086, 0.4542, 0.0103], ["O", 0.1704, 0.7472, 0.4953], ["Zn", 0.3002, 0.3128, 0.6338], ["O", 0.3672, 0.0263, 0.5676], ["O", 0.5228, 0.4579, 0.3069], ["Zn", 0.8313, 0.6024, 0.9938], ["Zn", 0.0008, 0.0459, 0.5378], ["O", 0.9402, 0.3184, 0.5558], ["Y", 0.5228, 0.0149, 0.4684], ["Zn", 0.3466, 0.2724, 0.8822], ["O", 0.9735, 0.3149, 0.8009], ["O", 0.2267, 0.8213, 0.7351], ["Zn", 0.8819, 0.6033, 0.4088], ["Zn", 0.4318, 0.5655, 0.6248], ["O", 0.3221, 0.3067, 0.223], ["O", 0.0834, 0.5556, 0.8134], ["Zn", 0.8544, 0.7924, 0.7987], ["Zn", 0.2789, 0.0534, 0.9983], ["Zn", 0.1047, 0.9305, 0.6984], ["O", 0.8284, 0.315, 0.2415], ["O", 0.8149, 0.6464, 0.8405], ["O", 0.6849, 0.562, 0.0822], ["O", 0.9983, 0.5897, 0.5351], ["O", 0.3665, 0.9564, 0.1087]]}, "structure_after_r2scan": {"lattice_angstrom": [[12.043, 0.098, -0.253], [0.098, 11.682, 0.124], [-0.253, 0.124, 11.784]], "sites_fractional": [["O", 0.2961, 0.689, 0.2276], ["Zn", 0.6985, 0.5848, 0.7658], ["O", 0.2255, 0.0929, 0.2207], ["Zn", 0.1204, 0.7102, 0.8398], ["Zn", 0.5505, 0.8824, 0.2626], ["Zn", 0.0507, 0.4512, 0.9476], ["Y", 0.436, 0.0843, 0.7317], ["O", 0.3873, 0.6973, 0.5207], ["O", 0.0902, 0.4219, 0.3637], ["O", 0.5867, 0.0466, 0.872], ["Zn", 0.0001, 0.7392, 0.6186], ["Y", 0.4184, 0.1109, 0.2056], ["Zn", 0.2205, 0.481, 0.787], ["Zn", 0.9034, 0.1929, 0.6537], ["O", 0.7924, 0.4716, 0.6873], ["O", 0.8368, 0.1169, 0.5119], ["Y", 0.2585, 0.8732, 0.2279], ["O", 0.2724, 0.2768, 0.4768], ["Y", 0.1572, 0.57, 0.4744], ["Zn", 0.1069, 0.3073, 0.499], ["O", 0.1446, 0.4753, 0.0992], ["Y", 0.7471, 0.0232, 0.1839], ["Y", 0.5672, 0.209, 0.986], ["Zn", 0.7314, 0.4638, 0.5324], ["Y", 0.0301, 0.054, 0.1663], ["O", 0.985, 0.7901, 0.7756], ["Y", 0.9034, 0.2303, 0.366], ["Zn", 0.2392, 0.3844, 0.3345], ["O", 0.4893, 0.8986, 0.6681], ["O", 0.4509, 0.4025, 0.6131], ["Zn", 0.5065, 0.4132, 0.7705], ["O", 0.0329, 0.6669, 0.3464], ["Y", 0.4241, 0.6299, 0.3476], ["O", 0.4683, 0.7624, 0.8872], ["O", 0.2733, 0.207, 0.7399], ["O", 0.7462, 0.2247, 0.9642], ["O", 0.8601, 0.4298, 0.3204], ["Y", 0.7183, 0.7011, 0.2316], ["O", 0.1676, 0.4366, 0.6268], ["O", 0.9052, 0.0527, 0.3015], ["O", 0.031, 0.081, 0.6946], ["O", 0.5744, 0.7353, 0.3456], ["Y", 0.2936, 0.8455, 0.5825], ["Zn", 0.3084, 0.8403, 0.8809], ["Zn", 0.8619, 0.2295, 0.0893], ["Zn", 0.432, 0.4146, 0.167], ["O", 0.5841, 0.101, 0.6152], ["Zn", 0.5771, 0.4949, 0.0199], ["O", 0.2066, 0.9062, 0.41], ["O", 0.242, 0.7028, 0.9537], ["O", 0.7405, 0.5982, 0.4309], ["O", 0.3618, 0.9923, 0.8725], ["Zn", 0.9683, 0.7717, 0.2155], ["O", 0.9737, 0.8864, 0.5254], ["Zn", 0.2506, 0.6021, 0.0968], ["Y", 0.7978, 0.3578, 0.8514], ["Zn", 0.3887, 0.6217, 0.9148], ["O", 0.7686, 0.2143, 0.7316], ["O", 0.5692, 0.0706, 0.1112], ["O", 0.6821, 0.8686, 0.5456], ["O", 0.6344, 0.8435, 0.1293], ["O", 0.5876, 0.6382, 0.6514], ["O", 0.1327, 0.1203, 0.9917], ["Zn", 0.0785, 0.8119, 0.4187], ["Y", 0.2561, 0.0972, 0.415], ["O", 0.4795, 0.2613, 0.825], ["O", 0.6292, 0.463, 0.8674], ["O", 0.7849, 0.95, 0.7855], ["O", 0.8293, 0.8363, 0.2816], ["O", 0.4153, 0.5348, 0.0527], ["O", 0.8777, 0.0583, 0.0633], ["Zn", 0.6464, 0.7148, 0.5048], ["O", 0.0789, 0.1531, 0.4328], ["O", 0.3632, 0.1978, 0.0335], ["O", 0.0804, 0.8753, 0.1771], ["Zn", 0.6963, 0.2047, 0.5737], ["Y", 0.9807, 0.4565, 0.6754], ["O", 0.0115, 0.2643, 0.1687], ["O", 0.5658, 0.3444, 0.1097], ["Y", 0.684, 0.3948, 0.2569], ["O", 0.6603, 0.3333, 0.4657], ["O", 0.3714, 0.533, 0.7774], ["O", 0.8944, 0.6397, 0.1543], ["O", 0.4508, 0.1609, 0.3837], ["Zn", 0.5239, 0.7577, 0.7385], ["Y", 0.9885, 0.4706, 0.1972], ["Y", 0.4614, 0.3378, 0.4381], ["O", 0.3201, 0.4975, 0.4213], ["Zn", 0.6551, 0.9519, 0.687], ["Y", 0.1931, 0.2749, 0.1001], ["Y", 0.5201, 0.9209, 0.9928], ["Y", 0.1111, 0.1959, 0.8221], ["O", 0.4136, 0.9431, 0.3213], ["O", 0.6507, 0.9967, 0.3424], ["O", 0.1949, 0.3522, 0.9094], ["Zn", 0.7484, 0.0905, 0.8577], ["Y", 0.8087, 0.9406, 0.4352], ["O", 0.9002, 0.4378, 0.0074], ["O", 0.1525, 0.7287, 0.5618], ["Zn", 0.3015, 0.3284, 0.631], ["O", 0.3463, 0.028, 0.5638], ["O", 0.5154, 0.4653, 0.3095], ["Zn", 0.8152, 0.5853, 0.0198], ["Zn", 0.0111, 0.0464, 0.527], ["O", 0.9574, 0.3168, 0.5544], ["Y", 0.5211, 0.9962, 0.4757], ["Zn", 0.3367, 0.2765, 0.8854], ["O", 0.9762, 0.3204, 0.8139], ["O", 0.2024, 0.8471, 0.7517], ["Zn", 0.8999, 0.5763, 0.4061], ["Zn", 0.4257, 0.5704, 0.6173], ["O", 0.327, 0.3127, 0.2284], ["O", 0.0778, 0.5527, 0.818], ["Zn", 0.8346, 0.8054, 0.8302], ["Zn", 0.279, 0.0497, 0.9969], ["Zn", 0.0611, 0.9284, 0.7384], ["O", 0.7661, 0.2295, 0.2253], ["O", 0.7775, 0.6679, 0.8808], ["O", 0.69, 0.5466, 0.1264], ["O", 0.9716, 0.5932, 0.5541], ["O", 0.3659, 0.9411, 0.0943]]}, "run_times": ["r²SCAN and HSE06 on the channel in our DFT code, 2 runs (3 to 12 atoms): 22 to 28 s each on 16 vCPUs (AMD EPYC, Intel Xeon).", "melt, quench and vibrations of the glass with PET-MAD, 6 runs (121 atoms): 2,053 to 3,051 s each on 4 vCPUs (AMD EPYC).", "r²SCAN relaxation of the glass in our DFT code, 6 runs (121 atoms): 161 to 612 s each on 16 vCPUs (AMD EPYC).", "levels of the glass in our DFT code, once with HSE06 and twice with dielectric-dependent PBE0, 6 runs (121 atoms): 383 to 697 s each on 16 vCPUs (AMD EPYC, Intel Xeon).", "melt and quench of the film with PET-MAD, 16 runs (144 atoms): 1,755 to 3,097 s each on 4 vCPUs (AMD EPYC, Intel Xeon).", "relaxation of the sheet on the film with PET-MAD and D3, 16 runs (180 atoms): 437 to 647 s each on 4 vCPUs (AMD EPYC, Intel Xeon).", "r²SCAN+rVV10 relaxation of the stack in our DFT code, 16 runs (180 atoms): 72 to 144 s each on 16 vCPUs (AMD EPYC, Intel Xeon)."]}